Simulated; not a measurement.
{"formula": "Pd12In3Ga", "space_group": "P4/mmm", "property": "optical response and colour of a metal", "method": {"name": "r²SCAN", "program": "dft", "known_error": "In our tests on 21 metals, its reflectance near 633 nm missed the measured one by 4 percentage points in the median, but by 19 to 28 in copper, TiN and AuAl₂, and in an earlier test by 38 in VN."}, "notes": ["The spectrum is that of independent particles, without local fields or spin–orbit coupling. The free electrons' damping isn't calculated, but taken as 0.1 eV. The transitions between bands are smeared by 0.1 eV, and their lifetimes, which would smooth peaks and dips, are left out.", "A reflectance is a flat surface's at normal incidence, and the colour is that of its mirror reflection in daylight. They and ε are means over polarisations. The film is free-standing and has that mean ε, and the sunlight is AM1.5G. The sphere is far smaller than the wavelength, and a value for a range is a mean over photon energy.", "The lowest plasmon is taken as the first energy at which ε₁ rises through zero with an ε₂ under 2, or under 5 if that zero is sharp."], "values": {"unscreened_plasma_energy_of_free_electrons_eV": 4.68, "least_unscreened_plasma_energy_over_polarisations_eV": 4.26, "polarisation_of_plasmon_and_onset": "across c", "lowest_plasmon_eV": null, "interband_onset_eV": null, "reflectance_percent": {"450 nm": 59, "550 nm": 67, "633 nm": 68, "650 nm": 67}, "permittivity_at_633_nm": {"ε1": -12, "ε2": 31}, "interband_ε2": {"0.5 eV": 37, "0.75 eV": 26, "1 eV": 25, "1.25 eV": 23, "1.5 eV": 31, "2 eV": 29, "3 eV": 11, "5 eV": 5.4}, "plasmonic_quality_−ε1/ε2_at_633_nm": 0.38, "colour_CIELAB": {"L*": 85, "a*": -1, "b*": 6, "C*": 6}, "sunlight_absorbed_by_an_opaque_piece_percent": 37, "daylight_through_a_10_nm_film_percent": 19, "width_of_hyperbolic_range_eV": 0.0, "absorption_of_a_small_sphere_in_water_um2_per_um3": {"400 to 700 nm": 16, "700 to 1350 nm": 4.6}, "mean_interband_ε2_from_800_to_2500_nm": 27}, "structure": {"cell": {"a": 3.99, "c": 15.735}, "sites": [["Pd", "1a", 0, 0, 0], ["Pd", "1b", 0, 0, 0.5], ["Pd", "2g", 0, 0, 0.2553], ["Pd", "4i", 0, 0.5, 0.1276], ["Pd", "4i", 0, 0.5, 0.383], ["In", "1c", 0.5, 0.5, 0], ["In", "2h", 0.5, 0.5, 0.2549], ["Ga", "1d", 0.5, 0.5, 0.5]], "relaxed_in": "r²SCAN", "starting_structure": "a calculated one from the Alexandria database"}, "ground_state": {"method": "r²SCAN", "program": "dft", "energy_above_hull_meV_per_atom": 39, "magnetic_order": "none"}, "notes_on_the_results": {"notes": ["The free electrons' plasma energy is 4.68 eV (4.9 across c and 4.3 along c). The plasmon is given for light polarised across c, where the crystal conducts best. That polarisation's ε₁ first rises through zero at 1.16 eV, but with an ε₂ of 25 that is too damped to count as a plasmon. That polarisation has no plasmon up to 24 eV.", "Up to 8 eV, the mean ε₂ of the transitions between bands has a local peak of 37 at 1.7 eV. For light polarised across c, the ε₂ of the transitions between bands is already over 1 at 0.3 eV, the lowest energy that is looked at, so no onset is given.", "Between 0.5 and 5 eV, a small sphere of it in water absorbs with its most prominent peak at 4.04 eV, where its cross-section for each volume is 62 μm² per μm³ and ε is −1.6 + 6.3i. By 5 eV that cross-section has risen further, to 93. The sphere's plasmon needs ε₁ near −3.5 and a small ε₂.", "From 7.05 eV to 7.21 eV, ε₁ is negative for one polarisation and positive for another, and that is the widest of several such stretches. But to count as hyperbolic it has to be larger in size than ε₂ in both, and no such range is 0.05 eV wide. Within that stretch it comes nearest at 7.15 eV, where ε is 0.08 + 3.5i across c and −0.08 + 3.4i along c."]}, "run_times": {"this_property": ["r²SCAN single point with independent-particle optics (16 atoms, 256 k-points, 128-point k-mesh for the optics, 272 bands, k·p interpolation between the k-points): 7.0 min on 4 vCPUs (Intel Xeon)."]}}